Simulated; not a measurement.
{"formula": "Ta2Se", "space_group": "P4/nmm", "property": "lattice thermal conductivity", "of": {"temperature_K": 300}, "method": {"name": "the phonons' Boltzmann equation with three-phonon, four-phonon and isotope scattering but none by electrons, and wave-like tunnelling between branches, on forces from r²SCAN+rVV10", "program": "The DFT code, phono3py 4.13 and FourPhonon 1.3, with our own scripts for the force constants", "known_error": "In our test on six metals, against the lattice's part in published calculations that have the electrons' scattering, three came within 15% and three were about 2 to 4 times too high, and four carbides and nitrides that we checked for their high values were 4 to 9 times too high."}, "notes": ["The conductivity is a mean over directions, for the perfect lattice as it is at 0 K, whether or not that survives to this temperature.", "The force constants were fitted to the forces in 108 randomly displaced supercells, without the long-range forces of Born charges, which need a gap.", "Across weak bonds the value is the least sure: in three layered crystals, other random supercells moved it by 11 to 24%, and the ratio of the best direction to the worst by up to 37%.", "The strongest bonds set the cubic forces' share, which says little of a loosely held atom.", "The carriers' medians are weighted by the heat that each mode carries, and that of the free path needn't be the product of the other two. These medians follow whichever modes still carry the heat, so more scattering can raise them.", "The carriers' speed along a direction is only its part that way, and the figures that name no direction are of the mean.", "Branches are counted from the lowest at each wavevector.", "The phonons' mesh has 2,023 wavevectors, and a listed mode's share of the heat is that of all its equivalent wavevectors together. The modes nearest Γ also stand for the longer waves that the mesh misses, so their shares, and those of the lowest frequencies, depend on the mesh.", "Tunnelling between branches is in the conductivity, and is left out of the shares of the heat and of the medians. Tunnelling isn't calculated again for any figure in grains, with one isotope or without four-phonon scattering.", "The grains' walls are taken to scatter every phonon.", "The heat capacity and the diffusivity too are the vibrations' alone.", "The supercells' electrons are smeared by 0.2 eV, which weakens any anomaly that comes from the Fermi surface.", "Wavevectors q are in the reciprocal axes of the conventional cell.", "The values leave out spin–orbit coupling."], "caution": "Some of these results are doubtful; see the notes after them.", "values": {"conductivity_W_per_m_K": 12, "conductivity_by_axis_W_per_m_K": {"a": 17, "b": 17, "c": 1.6}, "isotopically_pure_conductivity_W_per_m_K": 12, "conductivity_in_100_nm_grains_W_per_m_K": 8.1, "lattice_thermal_diffusivity_mm2_per_s": 5.7, "isochoric_heat_capacity_MJ_per_m3_K": 2.1, "heat_carriers": {"median_free_path_nm": 30, "median_speed_km_per_s": 1.9, "median_lifetime_ps": 14, "percent_of_heat_capacity_that_carries_half_the_heat": 5.6}, "heat_carriers_along_the_best_direction": {"median_speed_km_per_s": 1.5, "median_lifetime_ps": 14, "percent_of_heat_capacity_that_carries_half_the_heat": 3.8}, "heat_carriers_along_the_worst_direction": {"median_speed_km_per_s": 1.3, "median_lifetime_ps": 110, "percent_of_heat_capacity_that_carries_half_the_heat": 0.03}, "frequency_below_which_heat_is_carried_cm-1": {"50%": 74, "90%": 149}, "percent_of_heat_by_frequency_cm-1": {"0 to 20": 10, "20 to 40": 17, "40 to 60": 12, "60 to 80": 15, "80 to 100": 12, "100 to 120": 11, "120 to 140": 8, "140 to 160": 8, "160 to 180": 4, "over 180": 2}, "percent_of_heat_by_branch": {"1": 18, "2": 21, "3": 20, "4": 7, "5": 7, "6": 4, "7 to 18": 24}, "modes_that_carry_the_most_heat": [{"branch": 3, "at": "q = (1/17, 0, 0)", "equivalent_wavevectors": 4, "frequency_cm-1": 25, "speed_km_per_s": 4.1, "lifetime_ps": 130, "percent_of_heat": 2.8}, {"branch": 3, "at": "q = (1/17, 0, 1/7)", "equivalent_wavevectors": 8, "frequency_cm-1": 26, "speed_km_per_s": 3.7, "lifetime_ps": 90, "percent_of_heat": 2.5}, {"branch": 2, "at": "q = (1/17, 1/17, 0)", "equivalent_wavevectors": 4, "frequency_cm-1": 19, "speed_km_per_s": 2.2, "lifetime_ps": 300, "percent_of_heat": 1.4}, {"branch": 3, "at": "q = (0, 0, 1/7)", "equivalent_wavevectors": 2, "frequency_cm-1": 13, "speed_km_per_s": 2.6, "lifetime_ps": 420, "percent_of_heat": 1.4}, {"branch": 1, "at": "q = (1/17, 0, 1/7)", "equivalent_wavevectors": 8, "frequency_cm-1": 14, "speed_km_per_s": 1.8, "lifetime_ps": 200, "percent_of_heat": 1.4}, {"branch": 2, "at": "q = (1/17, 1/17, 1/7)", "equivalent_wavevectors": 8, "frequency_cm-1": 20, "speed_km_per_s": 2.1, "lifetime_ps": 170, "percent_of_heat": 1.4}, {"branch": 1, "at": "q = (1/17, 0, 0)", "equivalent_wavevectors": 4, "frequency_cm-1": 9, "speed_km_per_s": 1.8, "lifetime_ps": 250, "percent_of_heat": 1.1}, {"branch": 2, "at": "q = (1/17, 0, 1/7)", "equivalent_wavevectors": 8, "frequency_cm-1": 18, "speed_km_per_s": 2.8, "lifetime_ps": 46, "percent_of_heat": 0.8}], "heat_capacity_weighted_anharmonic_linewidth_percent_of_frequency": 0.6, "cubic_forces_at_classical_thermal_displacements_percent_of_harmonic": 14, "four_phonon_percent_of_heat_carrying_phonons_scattering": 5, "tunnelling_percent_of_conductivity": 1}, "structure": {"origin_choice": 2, "cell": {"a": 3.367, "c": 9.984}, "sites": [["Ta", "2c", 0.25, 0.25, 0.0763], ["Ta", "2c", 0.25, 0.25, 0.7605], ["Se", "2c", 0.25, 0.25, 0.3605]], "relaxed_in": "r²SCAN+rVV10", "starting_structure": "a measured one from the Crystallography Open Database"}, "ground_state": {"method": "r²SCAN+rVV10", "program": "dft", "energy_above_hull_meV_per_atom": 0, "magnetic_order": "none"}, "notes_on_the_results": {"notes": ["In r²SCAN+rVV10 the crystal has no gap, or one of under 0.1 eV. Heat that electrons carry, which is most of a good metal's, is left out, and so is their scattering of phonons. In our test, InAs, InSb and black phosphorus, whose calculated gaps are under 0.1 eV, came within 13% of their measured conductivities. Cu, TiC and θ-TaN came within 15% of the lattice's part in published calculations that have that scattering, but W was 4 times as high. Al was about 2 to 3.5 times as high as published even without it.", "The conductivity would be 8% higher without four-phonon scattering, and 10% lower in the relaxation-time approximation.", "Our own correction for the longest sound waves, which phono3py's mesh samples poorly, gives 6% of the conductivity.", "A separate calculation of its harmonic spectrum, by frozen waves, found no imaginary mode at its own wavevectors.", "The remaining notes are on the crystal's structure and ground state.", "Learned potentials relaxed some other structures of this formula and put them higher, and DFT didn't calculate them, so one may still be lower."]}, "run_times": {"this_property": ["Drawing of randomly displaced supercells: 1 s on 4 vCPUs (AMD EPYC).", "r²SCAN+rVV10 single point, 112 runs: from 12 s (18 atoms, 72 k-points) to 95 s (30 atoms, 80 k-points) on 16 vCPUs, summing to 57 min.", "phono3py and FourPhonon, phonon Boltzmann transport with three-phonon scattering and randomly sampled four-phonon processes, after a fit of force constants to given forces (6 atoms, 2,023 three-phonon q-points): 5.7 min on 16 vCPUs (AMD EPYC).", "Together these used 17 vCPU-hours."]}}